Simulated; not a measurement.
{"formula": "Nb3FeRu2", "space_group": "Cmmm", "property": "magnetic ground state among collinear orders", "method": {"name": "r²SCAN", "program": "dft", "known_error": "On metals of V to Ni other than oxides and halides in our tests, it told rightly whether a magnet has a net moment or is an antiferromagnet in 82 of 96, made strong magnets' net moments 14% too large on average, and gave moments to 13 of 22 that have no magnetic order. Its competing phases and elements may have used any of our builds. Put on one zero, their energies agreed within 0.13 meV per atom in nine of ten, but about one magnetic run in fifty ended in another state."}, "notes": ["The moments are spins alone, and a site's is that within a sphere whose radius is about 0.4 of its atom's shortest bond.", "A label such as Nb1 counts that element's sites, in the structure's order.", "r²SCAN puts the magnetic metals Cr, Fe and Co too low in energy beside many of their compounds, so one that has been made can seem unstable, most of all where that element is among its competing phases.", "Plain r²SCAN's moments in the antiferromagnetic metals that we tested were about right where the measured ones are large, but 1 to 2 μB too high where those are about 2 μB or less. Plain r²SCAN also gives moments, small or large, to many metals that have no magnetic order."], "caution": "Some of these results are doubtful; see the notes after them.", "structure": {"cell": {"a": 4.411, "b": 13.293, "c": 6.327}, "sites": [["Nb", "4k", 0, 0, 0.2468], ["Nb", "8n", 0, 0.3299, 0.2409], ["Fe", "4i", 0, 0.1634, 0], ["Ru", "2b", 0.5, 0, 0], ["Ru", "2c", 0.5, 0, 0.5], ["Ru", "4j", 0, 0.1651, 0.5]], "relaxed_in": "r²SCAN", "starting_structure": "a calculated one from the Alexandria database"}, "values": {"magnetic_order": "antiferromagnetic", "kind_of_order_is_decided_in_this_method": false, "net_moment_μB_per_formula_unit": 0.0, "site_moments_μB": {"Nb1": [0.06, -0.06], "Fe": [2.33, -2.33]}, "list_of_orders": [{"order": "the ground state's order (spins opposed in half of the Fe–Fe pairs at 3.16 Å, none at 4.35 Å and all at 6.35 Å)", "energy_meV_per_magnetic_atom": -0.7}, {"order": "parallel spins", "energy_meV_per_magnetic_atom": 0}, {"order": "spins opposed in none of the Fe–Fe pairs at 3.16 Å, all at 4.35 Å and none at 6.35 Å", "energy_meV_per_magnetic_atom": 1.3}, {"order": "spins opposed in none of the Fe–Fe pairs at 3.16 Å, all at 4.35 Å and all at 6.35 Å", "energy_meV_per_magnetic_atom": 2.2}, {"order": "spins opposed in all of the Fe–Fe pairs at 3.16 Å, all at 4.35 Å and none at 6.35 Å", "energy_meV_per_magnetic_atom": 13.2}]}, "ground_state": {"method": "r²SCAN", "program": "dft", "energy_above_hull_meV_per_atom": 55}, "notes_on_the_results": {"notes": ["By their coarse meshes of k-points, the list's energies can be several meV off.", "The magnetic order is undecided, since the lowest states are too close to rank with confidence. One of them has a net moment of 2.0 μB per formula unit, and the values are for another. Spins are opposed in half of the Fe–Fe pairs at 3.19 Å and in none at 4.34 Å. The spins form (111) layers 1.1 to 2.4 Å apart, two up and two down.", "This is the lowest state found from 19 collinear starts. The list's distances and energies, per Fe, are from rougher runs with fewer k-points, on the structure relaxed from parallel spins. With the two compared states relaxed and with the full k-points, this state lies 1.8 meV per Fe below parallel spins. The list leaves out further states, from +3.6 up."]}}